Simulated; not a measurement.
{"formula": "C20H34N4O8Pd", "space_group": "P-1", "property": "band gap", "method": {"name": "HSE06, without phonons or spin–orbit coupling, but for the values that name the coupling", "program": "dft", "known_error": "In our tests on crystals of molecules or rare-gas atoms, HSE06's gap was 2 to 4.6 eV narrower than our G₀W₀'s and 3.8 narrower than one measured band gap, though 0.3 above one edge of absorption."}, "notes": ["If this gap lies between the filled and the empty d levels of Pd, excitations within that shell can absorb light far below it.", "Coordinates of k are in the reciprocal axes of the conventional cell."], "values": {"band_gap_eV": 4.16, "gap_type": "indirect, but nearly direct", "valence_top_at": "zone-boundary point k = (0.5, 0, 0)", "conduction_bottom_at": "Γ", "least_direct_gap_eV": 4.18, "least_direct_gap_at": "zone-boundary point k = (0.5, −0.5, 0)", "band_gap_with_spin_orbit_eV": 4.13}, "structure": {"cell": {"a": 7.571, "b": 9.322, "c": 9.696, "alpha": 98.15, "beta": 111.08, "gamma": 113.97}, "sites": [["N", "2i", 0.0236, 0.7038, 0.9028], ["N", "2i", 0.4684, 0.2123, 0.4655], ["H", "2i", 0.0405, 0.1931, 0.6468], ["H", "2i", 0.1403, 0.5895, 0.6173], ["H", "2i", 0.1827, 0.4101, 0.7426], ["H", "2i", 0.1962, 0.7916, 0.616], ["H", "2i", 0.205, 0.0685, 0.4953], ["H", "2i", 0.2067, 0.7109, 0.379], ["H", "2i", 0.2152, 0.0182, 0.7476], ["H", "2i", 0.2034, 0.328, 0.4898], ["H", "2i", 0.2512, 0.2584, 0.9287], ["H", "2i", 0.2553, 0.5488, 0.4191], ["H", "2i", 0.35, 0.7175, 0.216], ["H", "2i", 0.4687, 0.1174, 0.9179], ["H", "2i", 0.4631, 0.4447, 0.6563], ["H", "2i", 0.4948, 0.392, 0.9271], ["H", "2i", 0.4907, 0.31, 0.1905], ["H", "2i", 0.4837, 0.1177, 0.1483], ["H", "2i", 0.4717, 0.9325, 0.3161], ["Pd", "1a", 0, 0, 0], ["C", "2i", 0.2041, 0.3033, 0.7097], ["C", "2i", 0.2583, 0.7044, 0.6157], ["C", "2i", 0.2969, 0.6771, 0.4716], ["C", "2i", 0.3098, 0.3261, 0.6007], ["C", "2i", 0.3357, 0.2788, 0.8565], ["C", "2i", 0.3594, 0.1856, 0.5648], ["C", "2i", 0.373, 0.1338, 0.8128], ["C", "2i", 0.3621, 0.1577, 0.3098], ["C", "2i", 0.4935, 0.1671, 0.7144], ["C", "2i", 0.4829, 0.7808, 0.7576], ["O", "2i", 0.1199, 0.6293, 0.8867], ["O", "2i", 0.1462, 0.8654, 0.9809], ["O", "2i", 0.1751, 0.3617, 0.1481], ["O", "2i", 0.1574, 0.0674, 0.236]], "relaxed_in": "r²SCAN+rVV10", "starting_structure": "a measured one from the Crystallography Open Database"}, "ground_state": {"method": "r²SCAN+rVV10", "program": "dft", "energy_above_hull_meV_per_atom": 258, "band_gap_eV": 2.5, "magnetic_order": "none"}, "notes_on_the_results": {"notes": ["The gap with spin–orbit coupling is HSE06's, less the 0.03 eV that the coupling takes from the gap in r²SCAN on this structure.", "The remaining notes are on the crystal's structure and ground state.", "Its volume ends 8% smaller than in the measured structure from which it began. The calculation leaves out thermal and zero-point expansion."]}, "run_times": {"this_property": ["HSE06 single point with band energies (67 atoms, 3×3×3 k-mesh, bands at 9 k-points): 56 s on 32 vCPUs (Intel Xeon).", "r²SCAN single point, 2 runs (67 atoms): 10 s (3×3×3 k-mesh) and 28 s (80 k-points) on 16 vCPUs (Intel Xeon).", "r²SCAN single point with band energies, 2 runs (67 atoms, 3×3×3 k-mesh): 34 s (bands at 59 k-points) and 57 s (bands at 94 k-points) on 16 vCPUs (Intel Xeon).", "r²SCAN+SOC single point with band energies (67 atoms, 3×3×3 k-mesh, with a search for the band edges over many further k-points): 33 s on 16 vCPUs (Intel Xeon).", "Together these used 73 vCPU-minutes.", "Of these, the runs added for a study of the band edges with spin–orbit coupling (methods run: r²SCAN, r²SCAN+SOC) used 43 vCPU-minutes.", "A calculation may also rest on runs that weren't added for it."]}}